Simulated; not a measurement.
{"formula": "MnRuRhSn", "space_group": "F-43m", "property": "Bader charges", "method": {"name": "r²SCAN, with Bader's analysis of the density", "program": "our DFT code", "known_error": "In our tests on over 100 crystals, our DFT code's and VASP's mean charges of an element differed by 0.01 e in the median, and by about 0.3 e at most, in perchlorates, where our DFT code's match a calculation with all the electrons."}, "notes": ["A Bader charge is not an oxidation state: in a salt it's usually smaller, and in an alloy it also counts how the atoms share the space.", "Our own script averages the atoms' charges, and gives any maximum of the density on a bond between two like atoms of a non-metal or metalloid to those atoms.", "Electrons between the atoms, as in an electride, count as an atom's unless the density has a maximum there.", "The values leave out spin–orbit coupling.", "The remaining notes are on the crystal's structure and ground state.", "r²SCAN can give a metal moments that are too large, or that the real one lacks, and can choose the wrong order."], "caution": "The crystal's structure or ground state is in some doubt; see the notes after the results.", "structure": {"cell": {"a": 6.235}, "sites": [["Mn", "4a", 0, 0, 0], ["Ru", "4c", 0.25, 0.25, 0.25], ["Rh", "4d", 0.75, 0.75, 0.75], ["Sn", "4b", 0.5, 0.5, 0.5]], "relaxed_in": "r²SCAN", "starting_structure": "a calculated one from the Alexandria database"}, "values": {"mean_charges_e": {"Mn": 0.84, "Ru": -0.68, "Rh": -0.78, "Sn": 0.62}, "mean_basin_volumes_Å3": {"Mn": 10.6, "Ru": 17.5, "Rh": 17.4, "Sn": 15.1}}, "ground_state": {"method": "r²SCAN", "program": "our DFT code", "energy_above_hull_meV_per_atom": 11, "magnetic_order": "antiferromagnetic"}, "notes_on_the_results": {"notes": ["The remaining notes are on the crystal's structure and ground state.", "In its magnetic order, a distortion shifts atoms by up to 0.01 Å, which is averaged out in the structure that is given."]}, "run_times": {"this_property": ["Our DFT code, r²SCAN single point with Bader charges (8 atoms, 2,048 k-points, spin-polarised): 45 s on 16 vCPUs (AMD EPYC)."]}}